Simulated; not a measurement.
{"formula": "NaCeClF4", "space_group": "C2/m", "property": "refractive index and optical absorption", "method": {"name": "r²SCAN by independent particles, moved to HSE06's gap, without excitons, local fields, phonons or spin–orbit coupling", "program": "dft", "known_error": "In our tests on 54 crystals with direct gaps over 1.2 eV, it missed the refractive index measured below the gap by 3% on average, while Abbe numbers were about a quarter too high, and absorption near the edge was often only half the measured."}, "notes": ["The onsets share the error of HSE06's gap. In our three tests on gaps that end in an empty f level, HSE06 without spin–orbit coupling lay 0 to 1.1 eV above the measured optical gap.", "The remaining notes are on the crystal's structure and ground state.", "The gap of a halide in r²SCAN is typically 25 to 35% too narrow, by our tests."], "caution": "Some of these results are doubtful; see the notes after them.", "values": {"refractive_index_at_long_wavelengths": 1.73, "electronic_permittivity": 2.98, "refractive_index_at_589_nm": 1.87, "refractive_index_at_589_nm_by_polarisation": {"along b": 1.61, "at 36° from c": 1.81, "at 47° from a": 2.16}, "birefringence_at_long_wavelengths": 0.323, "birefringence_at_589_nm": 0.542, "abbe_number": null, "onset_of_direct_absorption_at_1_per_μm_eV": 2.37, "onset_above_band_gap_eV": 0.04, "onset_of_direct_absorption_at_10_per_μm_eV": 2.71, "direct_absorption_at_589_nm_per_μm": 0, "efficiency_of_an_ideal_solar_cell_0.5_μm_thick_by_direct_absorption_percent": 13.8}, "structure": {"cell": {"a": 11.063, "b": 7.073, "c": 6.603, "beta": 100.98}, "sites": [["Na", "4i", 0.1097, 0, 0.3499], ["Ce", "4i", 0.2809, 0, 0.889], ["Cl", "4i", 0.4616, 0, 0.2249], ["F", "4i", 0.0915, 0, 0.73], ["F", "4i", 0.2843, 0, 0.5716], ["F", "8j", 0.1833, 0.1873, 0.1218]], "relaxed_in": "r²SCAN", "starting_structure": "a calculated one from the Alexandria database"}, "ground_state": {"method": "r²SCAN", "program": "dft", "energy_above_hull_meV_per_atom": 62, "magnetic_order": "none"}, "notes_on_the_results": {"notes": ["Every transition is moved up by 1.19 eV, which makes the least direct gap 2.34 eV, as in HSE06. That is also its band gap, to within 0.02 eV.", "The transition across r²SCAN's least direct gap, at Γ, is forbidden or nearly so: its Kane energy 2|p|²/m is under 0.01 eV. No transition at that point up to 3.0 eV higher has a mean Kane energy of 1 eV.", "Some polarisation reaches 1 per μm at 2.36 eV, and at 3.19 eV all of them do, a spread of 0.84 eV. The first polarisation lies at 43° from a and the last along b, 90° apart.", "Up to 9 eV, the mean ε₂, smoothed by 0.1 eV, has 5 peaks, of which the lowest in energy and the most prominent are 2.1 at 2.8 eV, 2.8 at 3.6 eV, 2.0 at 5.4 eV and 1.4 at 8.7 eV.", "The mean index rises by 0.2209 from 656 to 486 nm, for an Abbe number of 4.0, which doesn't count, since the crystal absorbs at or near those wavelengths.", "Sunlight (AM1.5G) offers 8.5 mA/cm² above the band gap of 2.33 eV, of which a film 500 nm thick on a mirror, with no reflection at its front, absorbs 7.4. With only the radiative loss of a perfect absorber with that gap, a film's efficiency would be 13.8%. That is as uncertain as the absorption near the edge.", "The shift exceeds the gap that it corrects, so the strength of the absorption near the edge is uncertain. r²SCAN misplaces the f levels of Ce, so the transitions from or to them are unreliable.", "Spin–orbit coupling, which is left out, narrows the least direct gap by 0.12 eV, and may move the onsets by as much."]}, "run_times": {"this_property": ["HSE06 single point with band energies (14 atoms, 4×4×4 k-mesh, bands at 3 k-points): 1.9 min on 16 vCPUs (Intel Xeon).", "r²SCAN single point with independent-particle optics (14 atoms, 64 k-points, 32-point k-mesh for the optics, 131 bands, k·p interpolation between the k-points): 1.7 min on 4 vCPUs (Intel Xeon).", "r²SCAN single point with independent-particle optics (14 atoms, 64 k-points, 1 k-point for the optics, 44 empty bands): 42 s on 4 vCPUs (Intel Xeon).", "Together these used 40 vCPU-minutes."]}}